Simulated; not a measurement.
{"formula": "CrP2O7", "space_group": "P-1", "property": "relaxed structure and formation energy", "method": {"name": "r²SCAN+U (U = 1 eV on Cr)", "program": "dft", "known_error": "On oxides and halides with a U in our tests, it missed measured formation enthalpies by 0.03 eV per atom and volumes by 1% on average. Its competing phases and elements may have used any of our builds. Put on one zero, their energies agreed within 0.13 meV per atom in nine of ten, but about one magnetic run in fifty ended in another state."}, "notes": ["A learned potential took the relaxation's first steps, and DFT finished it. No distortion of lower symmetry was looked for, except any that an order of spins or orbitals brings, so the crystal may be unstable against one.", "The hull is built from a list of measured and predicted phases of these elements, in the same method. Most of those were relaxed by a learned potential and then loosely by DFT, which in a few left the potential's cell as it was.", "The energies of the metals with a U, and of O₂, F₂ and Cl₂, each have a shift that is fitted to measured formation enthalpies.", "A label such as P1 counts that element's sites, in the structure's order.", "The formation energy is relative to Cr's fitted energy, black P (measured enthalpies usually start from red P or else from white P, which lies higher) and O₂'s fitted energy.", "Its gap is called direct or indirect in the zone of the magnetic cell, which is twice as large as the crystal's primitive cell and folds its bands.", "In our tests on oxides, the gap in r²SCAN with a U missed measured ones by 0.5 eV on average, and was about as often too wide as too narrow.", "r²SCAN+U can choose the wrong magnetic order, or give one to a crystal that really has none."], "values": {"formation_energy_eV_per_atom": -2.246, "energy_above_hull_meV_per_atom": 76, "band_gap_eV": 2.95, "gap_is_direct": true, "least_direct_gap_eV": 2.95, "density_g_per_cm3": 3.12, "volume_Å3_per_atom": 12.02, "magnetic_order": "antiferromagnetic", "kind_of_order_is_decided_in_this_method": true, "net_moment_μB_per_formula_unit": 0.0, "dimensions_of_bonding": 3, "is_polar": false, "nearest_neighbours_Å": {"P–O": 1.48, "O–O": 1.49, "Cr–O": 1.91}, "neighbours": {"Cr": "6 O at 1.91 to 2.09 Å [CrO₆ octahedron, angles 79 to 95°]", "P1 and P2": "4 O at 1.48 to 1.66 Å", "O1": "1 P at 1.53 Å and 2 Cr at 2.08 and 2.09 Å", "O2": "1 O at 1.49 Å and 1 P at 1.61 Å (O–O–P 102°)", "O3, O4, O5 and O7": "1 P at 1.48 to 1.52 Å and 1 Cr at 1.91 to 1.98 Å (P–O–Cr 134 to 141°)", "O6": "2 P at 1.56 and 1.66 Å (125° apart)"}, "shortest_distances_of_other_pairs_Å": {"Cr–Cr": 3.22}, "lowest_mixture_of_other_formulas": [{"formula": "Cr2P4O13", "space_group": "P2_1/c", "share_of_atoms": 0.95, "formation_energy_eV_per_atom": -2.445, "structure_is_from": "the Materials Project"}, {"formula": "O2", "share_of_atoms": 0.05}], "energy_above_that_mixture_meV_per_atom": 76}, "structure": {"cell": {"a": 6.303, "b": 6.368, "c": 6.509, "alpha": 84.2, "beta": 67.7, "gamma": 88.56}, "sites": [["Cr", "2i", 0.1162, 0.3551, 0.2984], ["P", "2i", 0.1392, 0.8657, 0.1916], ["P", "2i", 0.3448, 0.6205, 0.8228], ["O", "2i", 0.0415, 0.67, 0.3557], ["O", "2i", 0.0562, 0.0835, 0.9077], ["O", "2i", 0.1905, 0.0511, 0.2867], ["O", "2i", 0.1908, 0.6946, 0.7017], ["O", "2i", 0.252, 0.4247, 0.9834], ["O", "2i", 0.3484, 0.8031, 0.9867], ["O", "2i", 0.4079, 0.3928, 0.331]], "relaxed_in": "r²SCAN+U (U = 1 eV on Cr)", "before_relaxation": {"source": "a calculated one from the Alexandria database", "space_group": "P-1", "cell": {"a": 6.4, "b": 6.462, "c": 6.621, "alpha": 83.83, "beta": 67.49, "gamma": 88.49}, "sites": [["Cr", "2i", 0.1165, 0.354, 0.2971], ["P", "2i", 0.1393, 0.8654, 0.1898], ["P", "2i", 0.3447, 0.6221, 0.8229], ["O", "2i", 0.0429, 0.6705, 0.3549], ["O", "2i", 0.0565, 0.0844, 0.9069], ["O", "2i", 0.1908, 0.0486, 0.2836], ["O", "2i", 0.1923, 0.6939, 0.7016], ["O", "2i", 0.2546, 0.4256, 0.9817], ["O", "2i", 0.3468, 0.8035, 0.9856], ["O", "2i", 0.4089, 0.3873, 0.3305]]}}, "notes_on_the_results": {"notes": ["Through its 6 O, Cr shares an edge with 1 Cr, and corners with 6 P. Through its 4 O, each P shares corners with 3 Cr and 1 P (P–O–P 125°).", "Another structure of this formula, one from the Materials Project in space group P2_1, lies 53 meV per atom below the crystal. That structure has a formation energy of −2.299 eV per atom and 12.4 Å³ per atom, and is listed with 20 atoms in its primitive cell. On its own mesh of k-points, that structure's gap is 0.6 eV in r²SCAN+U (a full calculation may find another magnetic order, and a gap that differs by about 1 eV).", "Occupations of the d shells' natural orbitals, out of 1 for each spin, with U = 1 eV on Cr: Cr, majority 0.98 × 2, 0.97, 0.29, 0.25 and minority 0.23, 0.20, 0.09, 0.08, 0.07."]}, "run_times": {"relaxation_and_ground_state": ["The learned potential PET-OMat, first guess at the structure, which DFT may not use (20 atoms): 14 s on 4 vCPUs (AMD EPYC).", "r²SCAN+U single point, 26 runs (spin-polarised): from 4 s (20 atoms, 36 k-points, light settings) to 68 s (40 atoms, 84 k-points) on 16 vCPUs, summing to 5.0 min.", "r²SCAN+U single point (20 atoms, 36 k-points, light settings): 7 s on 4 vCPUs (Intel Xeon).", "r²SCAN+U relaxation (20 atoms, 48 k-points, spin-polarised, 7 steps): 21 s on 16 vCPUs (Intel Xeon).", "r²SCAN+U single point with band energies, 2 runs (40 atoms, 84 k-points, spin-polarised): 2.0 min (bands at 114 k-points) and 2.5 min (bands at 75 k-points) on 16 vCPUs (Intel Xeon).", "Together these used 2.7 vCPU-hours."]}}